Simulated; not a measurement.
{"formula": "Na2Cr2As2H", "space_group": "I4/mmm", "property": "electric field gradients and quadrupole couplings", "method": {"name": "r²SCAN", "program": "dft", "known_error": "In our tests on 74 crystals, none a known magnet or with a U, 83 quadrupole couplings lay typically 10% from the measured ones, but small ones can be far off, and in four salts with nearly degenerate d orbitals Fe's Mössbauer splittings were mostly 1.6 to 3 times too large."}, "notes": ["The gradients are those of the magnetic state, whose order, uneven filling of the orbitals or slight distortion can give a site a gradient or an asymmetry that the structure's symmetry forbids.", "Our tests had no ²H.", "The remaining notes are on the crystal's structure and ground state.", "r²SCAN can give a metal moments that are too large, or that the real one lacks, and can choose the wrong order."], "caution": "Some of these results are doubtful; see the notes after them.", "values": {"sites": null}, "structure": {"cell": {"a": 3.963, "c": 14.792}, "sites": [["Na", "4e", 0, 0, 0.1784], ["Cr", "4c", 0, 0.5, 0], ["As", "4e", 0, 0, 0.387], ["H", "2a", 0, 0, 0]], "relaxed_in": "r²SCAN", "starting_structure": "a guess, made by putting other elements into another crystal's structure, and relaxing or resizing it with learned potentials"}, "ground_state": {"method": "r²SCAN", "program": "dft", "energy_above_hull_meV_per_atom": 0, "magnetic_order": "antiferromagnetic"}, "notes_on_the_results": {"notes": ["The gradients are for atoms at rest. Vzz is the tensor's principal value of largest size, in 10²¹ V/m², and η its asymmetry. C_Q is the size of eQVzz/h, for ⁷⁵As, which has spin 3/2 and Q = +311 mb (Stone, IAEA, INDC(NDS)-0833, 2021). None is given as a value, since a gradient at As didn't settle.", "The gradient at As didn't settle, since its Vzz of about −0.32 changes by 0.09 on a coarser mesh of k-points.", "Vzz at other sites: Na −0.10, Cr +2.33, H −0.40.", "At another element's site that isn't called unsure, a coarser mesh of k-points may change the gradient by up to a quarter, or by 0.04 × 10²¹ V/m² where it is small."]}, "run_times": {"this_property": ["r²SCAN single point with electric field gradients, 2 runs (14 atoms, spin-polarised): 8 s (768 k-points) and 8 s (392 k-points) on 16 vCPUs (AMD EPYC)."]}}